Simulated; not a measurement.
{"formula": "Bi4CoS7", "space_group": "C2/m", "property": "band gap", "method": {"name": "HSE06, without phonons or spin–orbit coupling", "program": "dft", "known_error": "In our tests on 44 magnetic insulators of 3d metals, HSE06 missed the measured gap, mostly an edge of absorption, by 0.7 eV on average, and was usually too wide."}, "notes": ["Whether the gap is direct is judged in the zone of the magnetic cell, which is twice as large as the crystal's primitive cell and folds its bands.", "Spin–orbit coupling, which is left out, may narrow or close this gap.", "In our tests on 266 insulators with bismuth, it took 0.45 eV off the gap in the median, and up to 1.7.", "HSE06 can open a false gap in a magnetic chalcogenide, pnictide or intermetallic compound of V, Cr, Fe, Co or Ni that is really a metal, or make a real gap far too wide: in one of our tests three times the measured one.", "HSE06 with spin–orbit coupling isn't set up here for magnets.", "The remaining notes are on the crystal's structure and ground state.", "The ground state's two gaps alone don't show whether spin–orbit coupling has inverted the bands.", "r²SCAN's large moments can open a gap in a chalcogenide or pnictide of Fe, Co or Ni that is really a metal, as FeSe is, though a real gap may also be over twice as wide.", "r²SCAN can choose the wrong magnetic order, or give one to a crystal that really has none."], "values": {"band_gap_eV": 1.69, "gap_type": "indirect", "least_direct_gap_eV": 1.8, "band_gap_with_spin_orbit_eV": null}, "structure": {"cell": {"a": 12.672, "b": 3.971, "c": 11.954, "beta": 104.19}, "sites": [["Bi", "4i", 0.1202, 0, 0.422], ["Bi", "4i", 0.3199, 0, 0.1579], ["Co", "2a", 0, 0, 0], ["S", "2d", 0, 0.5, 0.5], ["S", "4i", 0.0291, 0, 0.8125], ["S", "4i", 0.2517, 0, 0.6389], ["S", "4i", 0.3561, 0, 0.9522]], "relaxed_in": "r²SCAN", "starting_structure": "a guess, made by putting other elements into another crystal's structure, and relaxing or resizing it with learned potentials"}, "ground_state": {"method": "r²SCAN", "program": "dft", "energy_above_hull_meV_per_atom": 47, "band_gap_eV": 0.94, "band_gap_with_spin_orbit_eV": 0.45, "magnetic_order": "antiferromagnetic"}, "run_times": {"this_property": ["HSE06 single point with band energies (24 atoms, 18 k-points, bands at 12 k-points, spin-polarised): 90 s on 32 vCPUs (AMD EPYC)."]}}